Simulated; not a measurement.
{"formula": "V5Mo4Ni", "space_group": "P4/mmm", "property": "magnetic ground state among collinear orders", "method": {"name": "r²SCAN", "program": "dft", "known_error": "On metals of V to Ni other than oxides and halides in our tests, it told rightly whether a magnet has a net moment or is an antiferromagnet in 82 of 96, made strong magnets' net moments 14% too large on average, and gave moments to 13 of 22 that have no magnetic order. Its competing phases and elements may have used any of our builds. Put on one zero, their energies agreed within 0.13 meV per atom in nine of ten, but about one magnetic run in fifty ended in another state."}, "notes": ["The moments are spins alone, and a site's is that within a sphere whose radius is about 0.4 of its atom's shortest bond.", "A label such as V2 counts that element's sites, in the structure's order.", "The polarisation is averaged over about 0.1 eV.", "Moments that are too large can reverse the polarisation's sign, as they do in iron.", "In our tests r²SCAN made most magnetic metals' net moments too large, a few by over half. A weak moment can be several times too large, and even a large one may not be real."], "caution": "Some of these results are doubtful; see the notes after them.", "values": {"magnetic_order": "ferromagnetic", "kind_of_order_is_decided_in_this_method": false, "net_moment_μB_per_formula_unit": 1.53, "magnetisation_T": 0.13, "site_moments_μB": {"V2": -0.05, "V3": 0.68, "Mo2": -0.12, "Ni": 0.39}, "spin_polarisation_at_fermi_level_percent": 14, "list_of_orders": [{"order": "parallel spins", "energy_meV_per_magnetic_atom": 0}, {"order": "spins opposed in none of the Ni–Ni pairs at 3.05 Å and all of the V3–V3 pairs at 12.11 Å", "energy_meV_per_magnetic_atom": 0.8}, {"order": "spins opposed in all of the Ni–Ni pairs at 3.05 Å (no moment on V and 0.6 μB on Ni)", "energy_meV_per_magnetic_atom": 8.3}]}, "structure": {"cell": {"a": 3.053, "c": 14.92}, "sites": [["V", "1a", 0, 0, 0], ["V", "2g", 0, 0, 0.2058], ["V", "2g", 0, 0, 0.4062], ["Mo", "2h", 0.5, 0.5, 0.1023], ["Mo", "2h", 0.5, 0.5, 0.3082], ["Ni", "1d", 0.5, 0.5, 0.5]], "relaxed_in": "r²SCAN", "starting_structure": "a calculated one from the Alexandria database"}, "ground_state": {"method": "r²SCAN", "program": "dft", "energy_above_hull_meV_per_atom": 47}, "notes_on_the_results": {"notes": ["By their coarse meshes of k-points, the list's energies can be several meV off.", "The magnetic order is undecided, since the lowest states are too close to rank with confidence. One of them has opposed spins and no net moment, and the values are for another.", "No state is clearly lower than this one, of those found from 16 collinear starts. The list's distances and energies, per magnetic atom, are from rougher runs with fewer k-points, on the structure relaxed from parallel spins. With the two compared states relaxed and with the full k-points, the best other state lies 0.5 meV per magnetic atom lower. That is so slight that parallel spins are shown by convention. The list leaves out further states, from +18.6 up. The atoms that count as magnetic here are 2/5 of the V and all of the Ni."]}}